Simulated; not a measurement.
{"formula": "CuPt2S4", "space_group": "P2/m", "property": "point defect", "of": {"defect": "Cl on S's site", "site": ["S", "2m", 0.2468, 0, 0.755]}, "method": {"name": "r²SCAN supercell at one k-point, searched from several starting structures in PBEsol, corrected for its size, and set against HSE06's band edges", "program": "VASP 6.6.1, with our DFT code for the band edges and the permittivity, and pydefect 0.10.1 for the correction", "known_error": "Twenty donors' levels were 0.15 eV from measured ones on average, but the seven deeper than 0.1 eV were 0.4 off and the worst 1.4; formation energies were 0.5 eV off for Schottky and Frenkel pairs, nearly all in halides, and a like calculation of neutral oxygen vacancies was 0.8 eV off."}, "notes": ["Cl₂ is taken as no richer than at 1000 K and 1 bar, and all else is at 0 K.", "Only the nearest neighbours are listed, so longer bonds may be left out.", "The remaining notes are on the crystal's structure and ground state.", "r²SCAN puts Cu's and Ag's filled d levels too high, so such a compound's gap is typically 0.6 to 1.1 eV too narrow, and can close."], "values": {"host_band_gap_eV": 0.9, "stable_charges": [1, 0], "transition_levels": [{"charges": "+1/0", "above_valence_band_eV": 0.85, "below_conduction_band_eV": 0.06}], "formation_energy_with_fermi_level_at_valence_band_top_eV": {"+1": 0.38, "0": 1.23, "-1": 2.31}, "formation_energy_with_fermi_level_in_mid_gap_eV": 0.83, "growth_for_these_energies": {"favours_the_defect": "most", "chemical_potentials_from_elements_at_0_K_eV": {"Cl": -1.2, "S": -0.31}, "in_equilibrium_with": ["Cl₂ gas at 1000 K and 1 bar", "solid PtS from the Materials Project", "solid CuS from our own calculations"]}, "unpaired_electrons": {"+1": 0, "0": 1}}, "structure": {"cell": {"a": 6.23, "b": 6.931, "c": 6.417, "beta": 115.22}, "sites": [["Cu", "2m", 0.1612, 0, 0.3577], ["Pt", "1b", 0, 0.5, 0], ["Pt", "1h", 0.5, 0.5, 0.5], ["Pt", "2j", 0.5, 0.2484, 0], ["S", "2m", 0.2468, 0, 0.755], ["S", "2n", 0.2366, 0.5, 0.783], ["S", "4o", 0.2834, 0.2676, 0.2308]], "relaxed_in": "r²SCAN", "starting_structure": "a calculated one from the Materials Project"}, "ground_state": {"method": "r²SCAN", "program": "our DFT code", "energy_above_hull_meV_per_atom": 0, "magnetic_order": "none"}, "notes_on_the_results": {"notes": ["Charges from +1 to −1 were calculated, in a supercell of 56 atoms whose images lie 9.7 Å apart. There, at one mean-value k-point, away from Γ, VASP relaxed 15 defect structures with PBEsol, and then, with r²SCAN, the best at each charge that the defect held. A relaxation stops, often at its first step in the second functional, once it is predicted to gain under 4 meV more in the first or 8 meV in the second, and that gain is counted. One that runs out of steps may have up to 50 meV left. The size correction (after Kumagai and Oba) uses a static permittivity of 14 to 25 by axis. Of three sites it is on the one that is lowest at a charge of +1, by 0.34 and 0.75 eV in PBEsol. Its other charges were started only there, and on another site its levels may differ.", "Aligned by the mean electrostatic potential, HSE06's valence-band top lies 0.53 eV below r²SCAN's, and its conduction-band bottom 0.11 eV above r²SCAN's, whose gap is 0.26 eV with the supercell's settings. These values leave out spin–orbit coupling, which widens the ground state's gap by 0.07 eV. Unless it is said below, a deep level stays put while those edges move, so its depth changes by that edge's shift.", "No negative state was found to be stable in the gap (though the crossing (0/−1) lies only 0.18 eV inside the conduction band).", "At a charge of +1, it has 2 Pt at 2.44 Å and 2 Cu at 2.75 to 2.96 Å, where S had 2 Cu at 2.33 to 2.37 Å and 2 Pt at 2.41 Å. At a charge of 0, with one unpaired electron and 68% of the atoms' spin on one Pt and one S, it has 2 Pt at 2.45 to 2.67 Å and 2 Cu at 2.57 to 2.75 Å, where S had 2 Cu at 2.33 to 2.37 Å and 2 Pt at 2.41 Å."]}, "run_times": {"this_property": ["Our DFT code, r²SCAN single point (14 atoms, 40 k-points): 9 s on 4 vCPUs (AMD EPYC).", "Our DFT code, HSE06 single point with band energies (14 atoms, 72 k-points, bands at 6 k-points): 4.0 min on 16 vCPUs (AMD EPYC).", "Our DFT code, HSE06 single point (14 atoms, 72 k-points): 3.0 min on 16 vCPUs (AMD EPYC).", "Our DFT code, r²SCAN single point with band energies (14 atoms, 90 k-points, bands at 4 k-points): 18 s on 4 vCPUs (AMD EPYC).", "Our DFT code, r²SCAN DFPT Γ-point phonons, permittivity and Born charges with their ground state (14 atoms, 168 k-points, further k-points of its own for the field's response): 4.8 min on 16 vCPUs (AMD EPYC).", "pydefect, finite-size charge corrections, 14 runs: 2 to 3 s each on 4 vCPUs, summing to 31 s.", "Its runs, timed or not, include those on the perfect crystal, and any on an element, but not those behind its hull of competing phases."]}}